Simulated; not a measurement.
{"formula": "IrPt4Zn5", "space_group": "P4/mmm", "property": "optical response and colour of a metal", "method": {"name": "r²SCAN", "program": "dft", "known_error": "In our tests on 21 metals, its reflectance near 633 nm missed the measured one by 4 percentage points in the median, but by 19 to 28 in copper, TiN and AuAl₂, and in an earlier test by 38 in VN."}, "notes": ["The spectrum is that of independent particles, without local fields or spin–orbit coupling. The free electrons' damping isn't calculated, but taken as 0.1 eV. The transitions between bands are smeared by 0.1 eV, and their lifetimes, which would smooth peaks and dips, are left out.", "A reflectance is a flat surface's at normal incidence, and the colour is that of its mirror reflection in daylight. They and ε are means over polarisations. The film is free-standing and has that mean ε, and the sunlight is AM1.5G. The sphere is far smaller than the wavelength, and a value for a range is a mean over photon energy.", "The lowest plasmon is taken as the first energy at which ε₁ rises through zero with an ε₂ under 2, or under 5 if that zero is sharp. The strongest peak of energy loss can lie far higher. Over 8 eV ε₁ often grazes zero, so the plasmon can be many eV wide, and another zero could have counted. Its energy hasn't been tested against measurement."], "structure": {"cell": {"a": 2.861, "c": 17.165}, "sites": [["Ir", "1a", 0, 0, 0], ["Pt", "2g", 0, 0, 0.198], ["Pt", "2g", 0, 0, 0.3993], ["Zn", "1d", 0.5, 0.5, 0.5], ["Zn", "2h", 0.5, 0.5, 0.0968], ["Zn", "2h", 0.5, 0.5, 0.298]], "relaxed_in": "r²SCAN", "starting_structure": "a calculated one from the Alexandria database"}, "values": {"unscreened_plasma_energy_of_free_electrons_eV": 6.65, "least_unscreened_plasma_energy_over_polarisations_eV": 6.59, "polarisation_of_plasmon_and_onset": "none, as they are those of the mean ε", "lowest_plasmon_eV": 16.88, "interband_onset_eV": null, "reflectance_percent": {"450 nm": 51, "550 nm": 57, "633 nm": 62, "650 nm": 63}, "permittivity_at_633_nm": {"ε1": -7.4, "ε2": 14}, "interband_ε2": {"0.5 eV": 49, "0.75 eV": 34, "1 eV": 25, "1.25 eV": 18, "1.5 eV": 16, "2 eV": 13, "3 eV": 11, "5 eV": 6.5}, "plasmonic_quality_−ε1/ε2_at_633_nm": 0.53, "colour_CIELAB": {"L*": 80, "a*": 1, "b*": 6, "C*": 6}, "sunlight_absorbed_by_an_opaque_piece_percent": 33, "daylight_through_a_10_nm_film_percent": 32, "width_of_hyperbolic_range_eV": 0.0, "absorption_of_a_small_sphere_in_water_um2_per_um3": {"400 to 700 nm": 20, "700 to 1350 nm": 5.2}, "mean_interband_ε2_from_800_to_2500_nm": 26}, "ground_state": {"method": "r²SCAN", "program": "dft", "energy_above_hull_meV_per_atom": 22, "magnetic_order": "none"}, "notes_on_the_results": {"notes": ["The free electrons' plasma energy is 6.65 eV (6.6 across c and 6.8 along c). The mean ε₁ first rises through zero at 4.44 eV, but with an ε₂ of 6.4 that is too damped to count as a plasmon. The lowest zero that is sharp, or has little loss, is the plasmon at 16.88 eV.", "The mean ε₂ of the transitions between bands is already over 1 at 0.3 eV, the lowest energy that is looked at, so no onset is given. A clear window, in which it stays under 1 just above the plasmon, is looked for only where the plasmon lies under 5 eV.", "At 633 nm, by axis, ε is −3.1 + 15i across c and −16 + 11i along c. Depending on the polarisation, it reflects 54% across c and 78% along c, a contrast of 24 points.", "The absorption of a small sphere of it in water has no strong, clear peak between 0.5 and 5 eV, but rises to 53 μm² per μm³ by 5 eV. The sphere's plasmon needs ε₁ near −3.5 and a small ε₂.", "From 7.08 eV to 7.54 eV, ε₁ is negative for one polarisation and positive for another, and that is the widest of several such stretches. But to count as hyperbolic it has to be larger in size than ε₂ in both, and no such range is 0.05 eV wide. Within that stretch it comes nearest at 7.28 eV, where ε is −0.13 + 5.6i across c and 0.56 + 5.0i along c."]}, "run_times": {"this_property": ["r²SCAN single point with independent-particle optics (10 atoms, 484 k-points, 242-point k-mesh for the optics, 146 bands, k·p interpolation between the k-points): 2.1 min on 4 vCPUs (AMD EPYC)."]}}